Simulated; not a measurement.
{"defect": "C in place of Ga", "passivant": "H", "place": "3.7 Å into the GaN from interface 1, the Ga face, (0001), of GaN under SiO₂", "stack": "SiO₂ on the polar faces of GaN", "series": ["H beside an impurity on one Ga site of GaN (at Ga116) in a stack of SiO₂ on the polar faces of GaN, by the impurity", "H beside C on the Ga site of GaN in a stack of SiO₂ on the polar faces of GaN, by its depth at interface 1, the Ga face, (0001), of GaN under SiO₂"], "model": "The clean cell has 266 atoms and is 11.5 × 11.5 Å in the plane. It repeats 12 Å of GaN and 13 Å of amorphous SiO₂, with no vacuum. In the plane the GaN has r²SCAN's lattice constant (a = 3.184 Å). The film is one small, fully bonded network of about 2.3 g/cm³, which stands in for the glass. Interface 1 has 12 Ga–O bonds to the film. Interface 2 has seven N–Si and four N–Ga bonds to the film, with four Ga atoms in the film beside it. Both faces' bonding was chosen by counting electrons, to fill every bond and to offset the crystal's polarisation. The cell has one threefold Ga atom and three threefold O atoms. The cell is one of 48 networks that were annealed by switching bonds under a model of springs, with six H atoms on chosen sorts of site. The learned potential PET-MAD relaxed the lowest, and r²SCAN chose among eight for a low energy, a clean gap, a small field in the channel and a usual density. The cell was aged until 47 anneals and pushes with PET-MAD proposed nothing that r²SCAN put 0.01 eV lower. r²SCAN then relaxed its atoms and its period. A real interface has many local structures, and this is only one.", "method": "Plane-wave PAW DFT in our DFT code, with waves that fade out about a cutoff of 510 eV and end at 561, the one k-point (¼, ¼, ¼) and 0.01 eV of Gaussian smearing. The meta-GGA r²SCAN and the screened hybrid HSE06 each relaxed all the atoms, at a fixed lattice. The learned potential PET-MAD, which knows no charge, relaxed 102 starts of the bare defect and 80 with the passivant, and proposed their forms. Rough neutral single points, and then the relaxed states' orbitals, suggested which charges could be stable with the Fermi level between about -0.2 and 3.5 eV on HSE06's scale below. No charge past ±4 was tried, nor past ±2 in a cell that differs from the clean one only by an O atom or an added H. r²SCAN relaxed the likeliest forms, and any that were built by rule, with the charge +4, +3, +2, +1, 0, −1, −2 or −3 when bare and +4, +3, +2, +1, 0 or −1 with the passivant. In each charge that the bare defect or the passivated one held, it also relaxed any new form among the lowest two that another learned potential found from those forms and 32 or more distortions. For the bare and the passivated defect that search had two rounds, whose starts and forms are counted together, repeats included. The second had more and other distortions, and handed up to twice as many forms to r²SCAN. Since the first binding energies suggested that the two cells had settled differently, each was then also started from the other's stable states, with the passivant taken out or put in as ions. HSE06 relaxed the lowest of them, and further starts. Each charge's lowest state was then solved again with a free spin and a search for lower electronic states. A charge counts only if it stays at the defect, and its periodic images are removed by this study's own solution of Komsa and Pasquarello's model for layered dielectrics. The single points are only of the charges that HSE06 holds. So small a cell can't show a shallow level. A layer's band edges are calculated apart, in the same functional on a k-mesh, and lined up by the potential at its inner atoms. They are the bulk material's, and lack a thin layer's confinement, though a monolayer's are those of the lone sheet. A crystal's have r²SCAN's shift from spin–orbit coupling, which nothing else has, and a glass's lie in the tails of its bands. No energy has vibrations or temperature.", "known_errors": "Against 10 measured activation energies of H₂'s reaction with dangling bonds and of the H's loss, with zero-point terms, HSE06 was 0.35 eV off on average (16% of their size). That missed our marks, but beat predicting no change between like cases. The others' mean misses were: HISS 0.36 eV (17%), r²SCAN 0.39 eV (18%). At the Si and Ge of a channel, its barriers counted from H₂ in the gas were on average 0.33 eV too low (21%), and its energies to free an H atom 0.48 eV too high (18%). Some of the measured barriers count from H₂ dissolved in the oxide, which could move that first error by 0.1 eV (6%) either way. Those are all in Si, SiGe, SiC or SiO₂, and no other material's, passivant's or step's energy was checked. r²SCAN's anharmonic X–H stretches were on average 2.6% from 12 measured ones, some of them on free surfaces. That failed our check, as it did no better between like cases than predicting no change. Against 10 measured levels of dangling bonds at Si and SiC under SiO₂, HSE06 was 0.58 eV off on average (28% of the gap). That failed our check, as it did no better between like cases than predicting no change. On Si its +1/0 levels were on average 0.31 eV too low (28%), and its 0/−1 levels 0.13 eV too high (12%). On SiC those of a C adatom over a second-layer C, which may not be the measured centre, were 2.01 eV too high (62%). On the hollow site, which was tried afterwards, its +1/0 level was 0.43 eV too low (13%), and its 0/−1 level 0.92 eV too high (28%). Against 46 measured levels of main-group defects in bulk crystals, placed in the middle of such stacks' channels, HSE06 gave a value for 43, and was 0.13 eV off on average (7% of the gap). That missed our marks, but beat predicting no change between like cases. Against 24 measured levels of transition metals placed likewise, HSE06 was 0.18 eV off on average (13% of the gap). That passed our check. Against 9 measured levels in insulators, which are less surely assigned, HSE06 gave a value for 7, and was 0.54 eV off on average (8% of the insulator's calculated gap), mostly too low. That missed our marks, but beat predicting no change between like cases. Against 36 measured valence offsets at insulators, HSE06 was 0.73 eV off on average (36% of their size), mostly too low. That missed our marks, but beat predicting no change between like cases. HSE06's isotropic hyperfine couplings were a median of 22% from 9 measured ones. That missed our marks, but beat predicting no change between like cases. This stack's HSE06 barrier for holes from GaN into amorphous SiO₂, at its (0001) face, is 1.16 eV (53%) under the median of 4 laboratories' measurements, which span 1.4 eV. This stack's HSE06 barrier for holes from GaN into amorphous SiO₂, at its (000-1) face, is 1.60 eV (60%) under the median of 2 laboratories' measurements, which span 1.1 eV. This stack's HSE06 barrier for electrons from GaN into amorphous SiO₂, at its (0001) face, is 0.31 eV (11%) over one laboratory's measurement. This stack's HSE06 barrier for electrons from GaN into amorphous SiO₂, at its (000-1) face, is 1.10 eV (52%) over one laboratory's measurement. A 4×4 k-mesh moved r²SCAN's formation energies of seven defects by up to 0.03 eV (about 1%) in a stack on Si that is 12 Å wide, and a Si vacancy's by 0.18 eV (about 5%) in one of 11 Å. The search for forms had one round unless the method says two, and it can miss a lower one, above all in a glass. After one round, a harder search put some charge over 0.1 eV lower in r²SCAN in 18 of 70 random defects, by 0.55 eV on average (19% of those formation energies) and up to 1.3. After two, a third round did so in 8 of 50 others, by 0.47 eV on average (23% of those formation energies) and up to 1.0. A state with fewer than two unpaired electrons had our DFT code's light search for lower electronic states, and its standard one lowered none of 180 such states. In 139 defects, VASP's r²SCAN levels on the same structures differed by 0.02 eV on average (0.8% of the first layer's HSE06 gap). In 73 cases drawn at random, a wider search from another seed found a passivated form over 0.1 eV lower in r²SCAN for 21, by up to 3.44 eV (74% of its binding energy). In 69 cases, VASP's r²SCAN binding energy on the same structures differed by 0.03 eV on average (0.5%).", "notes": ["In HSE06's charge +2 and +1 the passivant isn't bonded to C267, as it is in the rest. A level between the two sorts moves the passivant, which may have a barrier.", "The lone interstitial: In HSE06's charge +1 it brings the new bonds N8–Ga53 and N68–H267. In HSE06's charge −1 it brings the new bonds Ga48–H267, Ga55–H267 and Ga58–H267."], "conventions": "Edges, levels and orbitals count from each functional's own valence edge of GaN, where that layer comes nearest to the bare defect, though a lone interstitial inside that layer counts from the edge at its own place. A built-in field makes that edge vary with depth, which moves any energy that changes the charge. A binding energy is what it takes to remove the passivant, and a reaction energy is negative where passivation gives energy off. An energy at an edge or at mid-gap has the Fermi level there in GaN, and each defect in its lowest held charge. Atoms keep their numbers in the clean stack, added ones follow those, and z runs across the layers. Each near atom is at its periodic image nearest the defect, so a bond may cross the cell's edge. An IAO charge is an atom's charge in our DFT code's intrinsic atomic orbitals.", "band_edges_eV": {"HSE06": {"GaN": {"valence": 0.0, "conduction": 3.21}, "amorphous SiO₂": {"valence": -1.02, "conduction": 6.45}}, "HISS": {"GaN": {"valence": 0.0, "conduction": 4.06}, "amorphous SiO₂": {"valence": -1.32, "conduction": 7.22}}, "TASK": {"GaN": {"valence": 0.0, "conduction": 3.11}, "amorphous SiO₂": {"valence": -0.9, "conduction": 7.6}}, "r²SCAN": {"GaN": {"valence": 0.0, "conduction": 2.36}, "amorphous SiO₂": {"valence": -0.76, "conduction": 5.61}}, "G₀W₀ from HSE06, in the bulk crystal, on HSE06's scale, with no like correction to the defect's levels": {"known_error": "G₀W₀'s edges aren't shown to be better than the hybrids'. It has no vertex terms or vibrations, its gap of Si is 1.41 eV, or 26% over the 1.12 measured at room temperature, and a start from r²SCAN made seven crystals' gaps 6 to 15% narrower.", "GaN": {"valence": -0.8, "conduction": 3.11}}}, "binding_energy_eV": {"against a free H atom": {"with both in charge +2": {"HSE06": 4.4, "HISS": 4.4, "r²SCAN": 4.32}, "with both in charge +1": {"HSE06": 2.64, "HISS": 2.75, "r²SCAN": 2.66}, "with both in charge 0": {"HSE06": 3.76, "HISS": 3.8, "r²SCAN": 3.72}, "at the valence edge": {"HSE06": 4.4, "HISS": 4.4, "r²SCAN": 4.18}, "at mid-gap": {"HSE06": 3.15, "HISS": 3.17, "r²SCAN": 3.0}, "at the conduction edge": {"HSE06": 3.7, "HISS": 3.38, "r²SCAN": 3.72}}, "against interstitial H, as found at one place 4.8 Å into the GaN": {"at the valence edge, where HSE06 gives that the charge +1": {"HSE06": 1.44, "r²SCAN": 1.75}, "at mid-gap, where HSE06 gives that the charge +1": {"HSE06": 1.8, "r²SCAN": 1.75}, "at the conduction edge, where HSE06 gives that the charge −1": {"HSE06": 3.2, "r²SCAN": 3.37}}}, "reaction_energy_at_mid-gap_eV": {"exchanging atoms with H₂ molecules": {"HSE06": -0.89, "HISS": -0.91, "r²SCAN": -0.66}}, "effect on the gap of GaN": {"bare, it has a deep level in the gap; with the passivant, it has a deep level in the gap": ["HSE06", "HISS", "TASK", "r²SCAN"]}, "lowest_held_charges_as_the_Fermi_level_rises_through_that_gap": {"bare": {"HSE06": ["+2", "+1", "0", "−1"], "HISS": ["+2", "+1", "0", "−1"], "TASK": ["+1", "0", "−1"], "r²SCAN": ["+1", "0"]}, "passivated": {"HSE06": ["+2", "0"], "HISS": ["+2", "0"], "TASK": ["+2", "0"], "r²SCAN": ["+2", "0"]}}, "charge_transition_levels_eV": {"bare": {"+2/+1": {"HSE06": 0.36, "HISS": 0.81, "TASK": -0.2, "r²SCAN": -0.14}, "+1/0": {"HSE06": 2.71, "HISS": 3.05, "TASK": 2.3, "r²SCAN": 2.09}, "0/−1": {"HSE06": 3.14, "HISS": 3.64, "TASK": 2.87, "r²SCAN": 2.57}}, "passivated": {"+2/+1, which are never the lowest together in HSE06": {"HSE06": 2.12, "HISS": 2.45, "TASK": 1.74, "r²SCAN": 1.52}, "+2/0": {"HSE06": 1.85, "HISS": 2.23, "TASK": 1.41, "r²SCAN": 1.27}, "+1/0, which are never the lowest together in HSE06": {"HSE06": 1.58, "HISS": 2.01, "TASK": 1.09, "r²SCAN": 1.03}}}, "agreement_of_the_functionals": {"spread_of_the_binding_energy_at_mid-gap": "0.17 eV, or 5% of HSE06's binding energy", "all_give_the_reaction_with_the_elements_one_sign": true}, "bare_at_mid-gap_in_HSE06": [{"charge": "+1", "net_spin_moment_mu_B": 0, "atoms": [{"atom": "C267", "bonds_angstrom": {"N98": 1.407, "N102": 1.413, "N99": 1.417}, "bond_angles_degrees": [119.2, 119.3, 120.0], "iao_charge": 0.49}], "new_bonds_angstrom": {"N98–C267": 1.41, "N99–C267": 1.42, "N102–C267": 1.41}, "largest_move_of_a_host_atom_angstrom": {"within 5 Å": 0.44, "beyond": 0.22}, "localised_orbitals": [{"eV": 3.22, "spin": "both", "filling": 0.0, "share_on_the_near_atoms": 0.74, "largest_shares": {"C267": 0.34, "N98": 0.06, "N99": 0.05, "N102": 0.05}}], "included_correction_for_periodic_images_eV": 0.08}], "passivated_in_HSE06": [{"charge": "+2", "net_spin_moment_mu_B": 0, "atoms": [{"atom": "C267", "bonds_angstrom": {"N98": 1.403, "N102": 1.408, "N99": 1.41}, "bond_angles_degrees": [119.7, 119.7, 120.2], "iao_charge": 0.44}, {"atom": "H268", "bonds_angstrom": {"N131": 1.018}, "iao_charge": 0.28}], "new_bonds_angstrom": {"N98–C267": 1.4, "N99–C267": 1.41, "N102–C267": 1.41, "N131–H268": 1.02}, "largest_move_of_a_host_atom_angstrom": {"within 5 Å": 0.45, "beyond": 0.1}, "localised_orbitals": [{"eV": 2.75, "spin": "both", "filling": 0.0, "share_on_the_near_atoms": 0.75, "largest_shares": {"C267": 0.31, "N98": 0.07, "N102": 0.06, "N99": 0.06}}], "included_correction_for_periodic_images_eV": 0.34, "near_atoms_angstrom": {"C267": [0.0, 0.03, -0.81], "H268": [0.15, -0.14, 1.22], "N98": [-0.35, -1.33, -0.86], "N102": [1.35, 0.42, -0.85], "N99": [-1.02, 1.01, -0.87], "N131": [0.06, 0.01, 2.23], "Ga144": [-1.31, 1.32, 2.2], "Ga113": [0.85, -2.96, -0.13], "Ga118": [2.99, -0.77, -0.18], "Ga110": [-2.22, -2.19, -0.21], "Ga111": [-3.06, 0.7, -0.25], "Ga117": [-0.82, 3.05, -0.26], "Ga119": [2.17, 2.31, -0.21], "Ga147": [1.9, 0.6, 2.63], "Ga143": [-0.53, -1.84, 2.72], "Ga83": [-0.45, -1.72, -2.96], "Ga87": [1.72, 0.51, -2.96], "Ga84": [-1.31, 1.27, -2.97], "N71": [-0.01, 0.03, -3.61]}}, {"charge": "+1", "net_spin_moment_mu_B": 1, "atoms": [{"atom": "C267", "bonds_angstrom": {"N98": 1.479, "N102": 1.484, "N99": 1.486}, "bond_angles_degrees": [117.0, 117.2, 117.6], "iao_charge": 0.23}, {"atom": "H268", "bonds_angstrom": {"N131": 1.042}, "iao_charge": 0.28}], "new_bonds_angstrom": {"N98–C267": 1.48, "N99–C267": 1.49, "N102–C267": 1.48, "N131–H268": 1.04}, "largest_move_of_a_host_atom_angstrom": {"within 5 Å": 0.41, "beyond": 0.12}, "hirshfeld_spins": {"C267": 0.47}, "hyperfine_couplings_MHz": [{"atom": "C267", "isotope": "C-13", "isotropic": 209.9, "principal_values": [143.1, 143.2, 343.5]}, {"atom": "H268", "isotope": "H-1", "isotropic": -25.3, "principal_values": [-51.7, -50.9, 26.7]}, {"atom": "N131", "isotope": "N-14", "isotropic": 13.4, "principal_values": [10.0, 10.0, 20.2]}, {"atom": "N102", "isotope": "N-14", "isotropic": 6.0, "principal_values": [3.4, 3.6, 10.9]}], "localised_orbitals": [{"eV": 1.21, "spin": "up", "filling": 1.0, "share_on_the_near_atoms": 0.84, "largest_shares": {"C267": 0.33, "N98": 0.09, "N102": 0.09, "N99": 0.09}}, {"eV": 3.64, "spin": "down", "filling": 0.0, "share_on_the_near_atoms": 0.58, "largest_shares": {"C267": 0.24, "H268": 0.06}}], "included_correction_for_periodic_images_eV": 0.1}, {"charge": "0", "net_spin_moment_mu_B": 0, "atoms": [{"atom": "C267", "bonds_angstrom": {"H268": 1.084, "N98": 1.539, "N102": 1.545, "N99": 1.55}, "bond_angles_degrees": [104.3, 104.4, 105.5, 113.3, 113.6, 114.3], "iao_charge": 0.17}, {"atom": "H268", "bonds_angstrom": {"C267": 1.084}, "iao_charge": 0.19}], "new_bonds_angstrom": {"N98–C267": 1.54, "N99–C267": 1.55, "N102–C267": 1.54, "C267–H268": 1.08}, "largest_move_of_a_host_atom_angstrom": {"within 5 Å": 0.64, "beyond": 0.22}, "localised_orbitals": [{"eV": 0.51, "spin": "both", "filling": 1.0, "share_on_the_near_atoms": 0.8, "largest_shares": {"N131": 0.49, "H268": 0.07}}], "included_correction_for_periodic_images_eV": -0.01}], "hydrogen's_vibrations_in_r²SCAN": {"charge": "+2", "stretches_with_only_that_bond's_atoms_moving_per_cm": [{"bond": "N131–H268", "length_angstrom": 1.021, "with_H": {"harmonic": 3423, "anharmonic_fundamental": 3266}, "with_D": {"harmonic": 2501, "anharmonic_fundamental": 2417}}], "harmonic_modes_of_its_H_with_all_other_atoms_held_per_cm": [854, 963, 3324], "their_zero_point_energy_eV": {"H": 0.319, "D": 0.225}}, "higher_forms_with_the_passivant": {"charge +2": {"HSE06": [{"eV_higher": 0.07, "net_spin_moment_mu_B": 0, "new_bonds_angstrom": {"N98–H268": 1.01, "N99–C267": 1.44, "N102–C267": 1.41, "N131–C267": 1.34}, "broken_bonds_angstrom": {"N131–Ga143": 3.2}}], "r²SCAN": [{"eV_higher": 0.15, "net_spin_moment_mu_B": 0, "new_bonds_angstrom": {"N98–H268": 1.01, "N99–C267": 1.45, "N102–C267": 1.42, "N131–C267": 1.35}, "broken_bonds_angstrom": {"N131–Ga143": 3.14}}, {"eV_higher": 0.41, "net_spin_moment_mu_B": 0, "new_bonds_angstrom": {"N98–C267": 1.42, "N99–C267": 1.45, "N102–H268": 1.01, "N131–C267": 1.35}, "broken_bonds_angstrom": {"N131–Ga147": 3.0}}, {"eV_higher": 0.83, "net_spin_moment_mu_B": 0, "new_bonds_angstrom": {"N98–H268": 1.02, "N99–C267": 1.23, "N102–C267": 1.24}, "broken_bonds_angstrom": {"N99–Ga111": 2.6}}, {"eV_higher": 0.96, "net_spin_moment_mu_B": 0, "new_bonds_angstrom": {"N98–H268": 1.02, "N99–Ga144": 2.28, "N102–C267": 1.24, "N131–C267": 1.23}, "broken_bonds_angstrom": {"Ga87–N102": 2.49, "N131–Ga143": 2.83}}, {"eV_higher": 2.17, "net_spin_moment_mu_B": 0, "new_bonds_angstrom": {"N11–Ga56": 2.3, "N71–H268": 1.01, "N98–C267": 1.42, "N99–C267": 1.43, "N102–C267": 1.43}, "broken_bonds_angstrom": {"Ga56–N71": 2.94}}, {"eV_higher": 2.37, "net_spin_moment_mu_B": 0, "new_bonds_angstrom": {"N96–H268": 1.03, "N98–C267": 1.42, "N99–C267": 1.43, "N102–C267": 1.41, "Ga111–H268": 1.94}}]}, "charge +1": {"r²SCAN": [{"eV_higher": 0.3, "net_spin_moment_mu_B": 1, "new_bonds_angstrom": {"N98–H268": 1.01, "N99–C267": 1.46, "N102–C267": 1.45, "N131–C267": 1.32}, "broken_bonds_angstrom": {"N131–Ga143": 3.11}}, {"eV_higher": 0.39, "net_spin_moment_mu_B": 1, "new_bonds_angstrom": {"N98–C267": 1.48, "N99–H268": 1.04, "N102–C267": 1.48, "N131–C267": 1.49}}, {"eV_higher": 0.7, "net_spin_moment_mu_B": 1, "new_bonds_angstrom": {"N98–C267": 1.47, "N99–C267": 1.5, "N102–H268": 1.04, "N131–C267": 1.49}}, {"eV_higher": 2.33, "net_spin_moment_mu_B": 1, "new_bonds_angstrom": {"N98–C267": 1.48, "N99–C267": 1.49, "N101–H268": 1.02, "N102–C267": 1.49, "Ga113–H268": 1.94}, "broken_bonds_angstrom": {"N101–Ga113": 2.67}}, {"eV_higher": 2.64, "net_spin_moment_mu_B": 1, "new_bonds_angstrom": {"Ga87–H268": 1.63, "N98–C267": 1.47, "N99–C267": 1.48, "N102–C267": 1.3}, "broken_bonds_angstrom": {"Ga87–N102": 3.08}}, {"eV_higher": 2.97, "net_spin_moment_mu_B": 1, "new_bonds_angstrom": {"N71–H268": 1.04, "N98–C267": 1.49, "N99–C267": 1.5, "N102–C267": 1.49}}, {"eV_higher": 3.25, "net_spin_moment_mu_B": 1, "new_bonds_angstrom": {"N98–C267": 1.41, "N99–C267": 1.43, "N102–C267": 1.41}}]}, "charge 0": {"r²SCAN": [{"eV_higher": 0.99, "net_spin_moment_mu_B": 0, "new_bonds_angstrom": {"N98–C267": 1.47, "N99–H268": 1.01, "N102–C267": 1.47, "N131–C267": 1.32}, "broken_bonds_angstrom": {"N131–Ga144": 2.73}}, {"eV_higher": 1.1, "net_spin_moment_mu_B": 0, "new_bonds_angstrom": {"N98–H268": 1.01, "N99–C267": 1.46, "N102–C267": 1.44, "N131–C267": 1.29, "Ga143–Ga144": 2.68}, "broken_bonds_angstrom": {"N131–Ga143": 3.03}}, {"eV_higher": 1.21, "net_spin_moment_mu_B": 0, "new_bonds_angstrom": {"N99–Ga144": 2.33, "N102–C267": 1.38, "N131–C267": 1.34, "C267–H268": 1.06}, "broken_bonds_angstrom": {"N131–Ga143": 2.84}}, {"eV_higher": 1.79, "net_spin_moment_mu_B": 0, "new_bonds_angstrom": {"N98–C267": 1.48, "N102–C267": 1.48, "N128–H268": 1.01, "N131–C267": 1.31, "Ga143–Ga144": 2.39, "Ga144–O154": 2.25}, "broken_bonds_angstrom": {"N128–Ga143": 3.24, "N131–Ga144": 3.06}}, {"eV_higher": 1.92, "net_spin_moment_mu_B": 0, "new_bonds_angstrom": {"N98–C267": 1.47, "N102–C267": 1.47, "N131–C267": 1.31, "N133–H268": 1.01, "Ga144–Ga147": 2.39}, "broken_bonds_angstrom": {"N131–Ga144": 2.83, "N133–Ga147": 3.2}}, {"eV_higher": 2.11, "net_spin_moment_mu_B": 0, "new_bonds_angstrom": {"N98–H268": 1.02, "N99–C267": 1.29, "N131–C267": 1.19}, "broken_bonds_angstrom": {"N131–Ga143": 2.94, "N131–Ga147": 2.44}}, {"eV_higher": 2.16, "net_spin_moment_mu_B": 0, "new_bonds_angstrom": {"Ga87–H268": 1.6, "N98–C267": 1.48, "N99–C267": 1.49, "N102–C267": 1.29}, "broken_bonds_angstrom": {"Ga87–N102": 2.87}}, {"eV_higher": 3.11, "net_spin_moment_mu_B": 0, "new_bonds_angstrom": {"N98–C267": 1.45, "N98–H268": 1.01, "N102–C267": 1.46, "N131–C267": 1.3}, "broken_bonds_angstrom": {"Ga83–N98": 2.98, "N131–Ga144": 2.64}}, {"eV_higher": 3.6, "net_spin_moment_mu_B": 0, "new_bonds_angstrom": {"N98–C267": 1.47, "N101–H268": 1.01, "N102–C267": 1.47, "Ga113–H268": 1.94, "N131–C267": 1.31}, "broken_bonds_angstrom": {"N101–Ga113": 2.87, "N131–Ga144": 2.7}}]}}, "charges_tried_and_not_held_with_the_passivant": {"r²SCAN": {"+4": "a hole lay in the stack's own filled states, wholly or in part", "−1": "the charge or a change of bonds went elsewhere in the stack"}}, "run_times": ["r²SCAN relaxation in our DFT code, 28 runs (266 to 267 atoms): 59 to 561 s each on 16 vCPUs (AMD EPYC, Intel Xeon).", "search of the defect's forms with the learned potential PET-MAD, 6 runs (266 to 267 atoms): 350 to 942 s each on 16 vCPUs (AMD EPYC, Intel Xeon).", "r²SCAN single point with a search for lower states in our DFT code, 4 runs (266 to 267 atoms): 203 to 272 s each on 16 vCPUs (AMD EPYC).", "r²SCAN rough single points on the proposed forms in our DFT code, 21 runs (266 to 267 atoms): 100 to 273 s each on 16 vCPUs (AMD EPYC, AMD EPYC 9755, Intel Xeon, Intel Xeon 6975P-C).", "r²SCAN relaxation in our DFT code, 97 runs (266 to 267 atoms): 11 to 46 s each on one H100.", "relaxations with a learned potential, and not DFT, 20 runs (266 to 267 atoms): 4 to 18 s each on one shared H100.", "r²SCAN single point with a search for lower states in our DFT code, 11 runs (266 to 267 atoms): 13 to 18 s each on one H100.", "HSE06 relaxation in our DFT code (266 atoms): 371 s on 16 vCPUs (AMD EPYC).", "HSE06 single point with a search for lower states in our DFT code, 3 runs (266 to 267 atoms): 37 to 42 s each on one H200.", "HSE06 relaxation in our DFT code, 16 runs (266 to 267 atoms): 17 to 86 s each on one H100.", "HSE06 single point with a search for lower states in our DFT code, 8 runs (266 to 267 atoms): 40 to 54 s each on one H100.", "HISS single point with a search for lower states in our DFT code, 7 runs (266 to 267 atoms): 55 to 67 s each on one H100.", "HISS single point with a search for lower states in our DFT code (266 atoms): 93 s on one H200.", "TASK single point with a search for lower states in our DFT code, 7 runs (266 to 267 atoms): 13 to 18 s each on one H100.", "TASK single point with a search for lower states in our DFT code (266 atoms): 142 s on 16 vCPUs (AMD EPYC).", "r²SCAN displacements of hydrogen in our DFT code (267 atoms): 894 s on 16 vCPUs (AMD EPYC 9755).", "HSE06 relaxation in our DFT code, 4 runs (267 atoms): 19 to 29 s each on one H200."]}